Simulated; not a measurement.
{"formula": "Cs2Hg3Sn2S8", "space_group": "P-1", "property": "relaxed structure and formation energy", "method": {"name": "r²SCAN+rVV10", "program": "dft", "known_error": "On compounds with a large volume per atom in our tests, it missed measured formation enthalpies by 0.06 eV per atom and volumes by 1.7% on average. Its competing phases and elements may have used any of our builds. Put on one zero, their energies agreed within 0.13 meV per atom in nine of ten, but about one magnetic run in fifty ended in another state."}, "notes": ["A learned potential took the relaxation's first steps, and DFT finished it. No distortion of lower symmetry was looked for, except any that an order of spins or orbitals brings, so the crystal may be unstable against one.", "The values with spin–orbit coupling rest on a further run, with no atom moved. All the others leave it out.", "The hull is built from a list of measured and predicted phases of these elements, in the same method. Most of those were relaxed by a learned potential and then loosely by DFT, which in a few left the potential's cell as it was.", "A label such as Hg1 counts that element's sites, in the structure's order.", "Our list of phases has no other structure of this formula, so none was compared.", "The gap in r²SCAN+rVV10 is typically 20 to 30% too narrow, by our tests."], "values": {"formation_energy_eV_per_atom": -0.666, "energy_above_hull_meV_per_atom": 0, "cohesive_energy_eV_per_atom": 3.02, "band_gap_eV": 2.01, "gap_is_direct": false, "least_direct_gap_eV": 2.05, "density_g_per_cm3": 5.19, "volume_Å3_per_atom": 29.02, "magnetic_order": "none", "formation_energy_with_spin_orbit_eV_per_atom": -0.67, "band_gap_with_spin_orbit_eV": 2.01, "least_direct_gap_with_spin_orbit_eV": 2.06, "dimensions_of_bonding": 3, "is_polar": false, "nearest_neighbours_Å": {"Hg–S": 2.35, "Sn–S": 2.39, "Cs–S": 3.56}, "neighbours": {"Cs": "10 S at 3.56 to 4.19 Å and 1 Hg at 4.15 Å [1 more S at 4.43 Å]", "Hg1": "4 S (2 at 2.35 and 2 at 3.26 Å, the nearest two 180° apart) [HgS₄, flat, with angles of 80, 100 and 180°; 2 more S at 3.45 Å]", "Hg2": "4 S (3 at 2.44 to 2.57 and 1 at 3.14 Å) [HgS₃ trigonal plane]", "Sn": "4 S (1 at 2.39, 2 at 2.40 and 1 at 2.43 Å) [SnS₄ tetrahedron, angles 103 to 113°]", "S1 and S2": "1 Hg at 2.35 to 2.50 Å, 1 Sn at 2.39 to 2.43 Å (Hg–S–Sn 90 to 93°) and 3 Cs at 3.60 to 4.19 Å", "S3": "1 Sn at 2.40 Å, 3 Hg (1 at 2.57, 1 at 3.14 and 1 at 3.45 Å) and 2 Cs at 3.56 and 3.68 Å", "S4": "1 Sn at 2.40 Å, 2 Hg at 2.44 and 3.26 Å and 2 Cs at 3.60 and 3.64 Å"}, "shortest_distances_of_other_pairs_Å": {"Hg–Sn": 3.47, "Hg–Hg": 3.62}, "lowest_mixture_of_other_formulas": [{"formula": "HgS", "space_group": "P3_221", "share_of_atoms": 0.4, "formation_energy_eV_per_atom": -0.242, "structure_is_from": "the Materials Project"}, {"formula": "Cs2SnS3", "space_group": "C2/m", "share_of_atoms": 0.4, "formation_energy_eV_per_atom": -1.16, "structure_is_by_analogy": true}, {"formula": "SnS2", "space_group": "P-3m1", "share_of_atoms": 0.2, "formation_energy_eV_per_atom": -0.521, "structure_is_from": "the Materials Project"}], "energy_above_that_mixture_meV_per_atom": -1}, "measured": ["Measured: density 5.207 g/cm³ (triclinic, calculated from X-ray cell).", "Measured: density 5.207 g/cm³ (triclinic, X-ray)."], "structure": {"cell": {"a": 6.818, "b": 7.895, "c": 9.124, "alpha": 107.66, "beta": 92.71, "gamma": 109.44}, "sites": [["Cs", "2i", 0.3877, 0.5423, 0.7524], ["Hg", "1a", 0, 0, 0], ["Hg", "2i", 0.1652, 0.9135, 0.622], ["Sn", "2i", 0.2432, 0.8328, 0.2379], ["S", "2i", -0.0068, 0.6987, -0.0036], ["S", "2i", 0.1662, 0.6364, 0.3982], ["S", "2i", 0.2272, 0.1362, 0.3842], ["S", "2i", 0.4245, 0.1385, 0.8507]], "relaxed_in": "r²SCAN+rVV10", "before_relaxation": {"source": "a calculated one from the Materials Project", "space_group": "P-1", "cell": {"a": 6.876, "b": 8.04, "c": 9.335, "alpha": 107.97, "beta": 92.82, "gamma": 108.71}, "sites": [["Cs", "2i", 0.3894, 0.5443, 0.7533], ["Hg", "1a", 0, 0, 0], ["Hg", "2i", 0.1686, 0.9162, 0.6185], ["Sn", "2i", 0.2443, 0.8389, 0.2398], ["S", "2i", 0.0028, 0.7065, 0.0004], ["S", "2i", 0.1639, 0.6448, 0.3944], ["S", "2i", 0.2231, 0.1359, 0.3808], ["S", "2i", 0.4246, 0.1376, 0.8429]]}}, "notes_on_the_results": {"notes": ["Through its 4 S, Hg1 shares corners with 2 Hg (Hg–S–Hg 77°) and 4 Sn. Through its 4 S, Hg2 shares edges with 1 Hg and 1 Sn, and corners with 1 Hg (Hg–S–Hg 77°) and 2 Sn. Through its 4 S, Sn shares an edge with 1 Hg, and corners with 4 Hg. That count leaves out Cs.", "The formation energy is relative to bcc Cs, solid Hg, grey Sn and orthorhombic S₈.", "No moments survive from a start with parallel spins.", "The band gap is indirect, from the zone-boundary point k = (0, 0, 0.5) to Γ. The least direct gap lies at Γ. Here k is in the reciprocal axes of the conventional cell."]}, "run_times": {"relaxation_and_ground_state": ["r²SCAN+rVV10 single point, 2 runs (15 atoms): 10 s (24 k-points, spin-polarised) and 13 s (100 k-points) on 16 vCPUs (AMD EPYC).", "r²SCAN+rVV10 single point (15 atoms, 18 k-points): 10 s on 4 vCPUs (AMD EPYC).", "r²SCAN+rVV10 relaxation (15 atoms, 24 k-points, 7 steps): 15 s on 16 vCPUs (AMD EPYC).", "r²SCAN+rVV10 single point with band energies, 2 runs (15 atoms, 24 k-points): 7 s (bands at 14 k-points) and 17 s (bands at 106 k-points) on 16 vCPUs (AMD EPYC).", "r²SCAN+rVV10+SOC single point with band energies (15 atoms, 18 k-points, bands at 13 k-points): 17 s on 16 vCPUs (AMD EPYC).", "Together these used 22 vCPU-minutes."]}}